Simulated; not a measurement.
{"formula": "Cd3ZnTe4", "space_group": "I-42m", "property": "effective masses", "method": {"name": "r²SCAN+rVV10 without spin–orbit coupling or phonons, as the bare bands' conductivity masses, averaged over each edge's carriers at 300 K", "program": "The DFT code and BoltzTraP2 26.3.1", "known_error": "In our tests against HSE06 with spin–orbit coupling, r²SCAN's mean masses were 8% off for the electrons of 12 semiconductors and 13% off for the holes of nine, which were mostly too light."}, "notes": ["A carrier's mass is the harmonic mean over directions.", "The distance to the next band is the least at one k-point, among the states within 0.1 eV of the edge.", "Spin–orbit coupling on its heavy atoms can change the masses markedly.", "Spin–orbit coupling splits a degenerate valence top, and can make the holes' density-of-states mass lighter.", "The remaining notes are on the crystal's structure and ground state.", "The gap in r²SCAN+rVV10 is typically 20 to 30% too narrow, by our tests.", "With spin–orbit coupling a gap in r²SCAN+rVV10 is usually too narrow, so it needn't be nearer the real one than the gap without."], "structure": {"cell": {"a": 6.41, "c": 12.792}, "sites": [["Cd", "2a", 0, 0, 0], ["Cd", "4d", 0, 0.5, 0.25], ["Zn", "2b", 0, 0, 0.5], ["Te", "8i", 0.2377, 0.2377, 0.3802]], "relaxed_in": "r²SCAN+rVV10", "starting_structure": "a calculated one from the Alexandria database"}, "values": {"electron_mass_mₑ": 0.1, "electron_masses_by_direction_mₑ": {"in the ab plane": 0.1, "along c": 0.11}, "electron_density_of_states_mass_mₑ": 0.099, "effective_density_of_conduction_states_at_300_K_per_cm3": 7.8e+17, "conduction_bottom_at": "Γ", "distance_to_the_next_conduction_band_eV": 1.39, "hole_mass_mₑ": 0.57, "hole_masses_by_direction_mₑ": {"in the ab plane": 0.57, "along c": 0.55}, "hole_density_of_states_mass_mₑ": 1.4, "effective_density_of_valence_states_at_300_K_per_cm3": 4.3e+19, "valence_top_at": "Γ", "distance_to_the_next_valence_band_eV": 0.0}, "ground_state": {"method": "r²SCAN+rVV10", "program": "dft", "energy_above_hull_meV_per_atom": 4, "magnetic_order": "none"}, "notes_on_the_results": {"notes": ["Two bands meet at the valence top."]}, "run_times": {"this_property": ["r²SCAN+rVV10 single point with band energies (8 atoms, 32 k-points, bands at 27 k-points): 32 s on 4 vCPUs (Intel Xeon).", "r²SCAN+rVV10 single point with band energies, 5 runs (8 atoms, 32 k-points): from 11 s (bands at 103 k-points) to 75 s (bands at 252 k-points) on 16 vCPUs, summing to 4.4 min.", "BoltzTraP2, band interpolation and Boltzmann transport (8 atoms, 4 bands, 608 irreducible k-points): 9 s on 4 vCPUs (AMD EPYC).", "Together these used 73 vCPU-minutes."]}}